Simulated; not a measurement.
{"formula": "TiVO4", "space_group": "Cm", "property": "surface energy and band edges", "of": {"face": "(1 0 -1)", "terminations": ["V, with TiO4 at 0.17 Å beneath it as cut", "TiO4, with V at 0.17 Å beneath it as cut"]}, "method": {"name": "r²SCAN+U (U = 1.4 eV on Ti and 1 eV on V) on a slab", "program": "dft"}, "notes": ["The cut breaks 5.5 Ti–O (1.90 to 1.93 Å) and 5.5 V–O (1.73 to 2.04 Å) bonds per nm², for the two new faces together.", "The slab's two sides differ, so its energy and stress are their means, and any pair of numbers is in the order of the terminations.", "In the slab's middle, the orbitals that have a U started from the crystal's own filling. Near its faces they went on from a thinner slab's, which had started from that too. The free atoms were slightly shaken. The outer ions' other fillings weren't searched, and one may lie lower.", "The slab is bare and stoichiometric. A learned potential (PET-OMat) chose its cut and starting positions, from which r²SCAN+U relaxed it, with its middle held.", "The remaining notes are on the crystal's structure and ground state.", "r²SCAN+U can choose the wrong magnetic order, or give one to a crystal that really has none.", "A U can give moments to a compound with one d electron that really has none, as it does the metal SrVO₃, and VO₂, whose ions really pair."], "caution": "Some of these results are doubtful; see the notes after them.", "structure": {"cell": {"a": 10.226, "b": 3.829, "c": 3.694, "beta": 110.49}, "sites": [["Ti", "2a", 0, 0, 0], ["V", "2a", 0.263, 0, 0.7097], ["O", "2a", 0.0526, 0, 0.5463], ["O", "2a", 0.223, 0, 0.214], ["O", "2a", 0.4612, 0, 0.9515], ["O", "2a", 0.8012, 0, 0.7953]], "relaxed_in": "r²SCAN+U (U = 1.4 eV on Ti and 1 eV on V)", "starting_structure": "a calculated one from the Materials Project", "slab": {"atoms": 54, "thickness_A": 16.6, "surface_cell": {"a": 3.83, "b": 9.58, "gamma": 90.0}}}, "values": {"mean_surface_energy_J_per_m2": null, "ionisation_energy_eV": null, "electron_affinity_eV": null}, "ground_state": {"method": "r²SCAN+U", "program": "dft", "energy_above_hull_meV_per_atom": 28, "magnetic_order": "ferromagnetic"}, "notes_on_the_results": {"notes": ["Those differ slightly, which adds to the error of any difference between the runs, and can by itself fail a check.", "The slab, or the cell that it's set against, may not have kept the crystal's state of spins and orbitals, since the slab has under a quarter of that cell's gap. So its figures are unreliable, and none is given as a value.", "The remaining notes are on the crystal's structure and ground state.", "Another structure of this formula, one from Alexandria in space group C2/m, lies 23 meV per atom below the crystal."], "on_the_method": {"known_error": "None applies, since it gives no value."}}, "run_times": {"this_property": ["The learned potential PET-OMat, first guess at the structure, which DFT may not use (6 atoms): 11 s on 4 vCPUs (AMD EPYC).", "The learned potential PET-OMat, screening and relaxations of candidate slabs, 6 runs (at most 96 atoms): from 35 s (1 face) to 3.5 min (13 faces) on 16 vCPUs, summing to 7.9 min.", "r²SCAN+U single point, 21 runs (spin-polarised): from 11 s (6 atoms, 456 k-points) to 11 min (36 atoms, 225 k-points, cell with vacuum) on 16 vCPUs, summing to 56 min.", "r²SCAN+U single point, 5 runs (6 atoms, spin-polarised): from 22 s (8×8×8 k-mesh) to 32 s (480 k-points) on 4 vCPUs (AMD EPYC), summing to 2.2 min.", "r²SCAN+U single point (36 atoms, 64 k-points, spin-polarised, cell with vacuum): 12 min on 16 vCPUs (AMD EPYC).", "r²SCAN+U single point (36 atoms, 225 k-points, spin-polarised, cell with vacuum): 21 min on 32 vCPUs (AMD EPYC).", "r²SCAN+U relaxation in a fixed cell, 12 runs (spin-polarised): from 23 s (6 atoms, 432 k-points, 6 steps) to 7.9 min (36 atoms, 70 k-points, cell with vacuum, 11 steps) on 16 vCPUs (AMD EPYC), summing to 35 min.", "HSE06 single point with band energies (6 atoms, 108 k-points, bands at 5 k-points, spin-polarised): 19 s on 16 vCPUs (AMD EPYC).", "r²SCAN+U single point with band energies, 2 runs (6 atoms, bands at 1 k-point, spin-polarised): 10 s (108 k-points) and 15 s (256 k-points) on 4 vCPUs (AMD EPYC).", "r²SCAN+U single point with band energies (54 atoms, 24 k-points, bands at 26 k-points, spin-polarised, cell with vacuum): 2.5 min on 16 vCPUs (AMD EPYC).", "HSE06 single point, 2 runs (spin-polarised, cell with vacuum): 26 min (24 atoms, 24 k-points) and 43 min (36 atoms, 10 k-points) on 16 vCPUs (AMD EPYC).", "Together these used 60 vCPU-hours.", "These runs were for 6 cuts of its faces together."]}}